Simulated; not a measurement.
{"formula": "AgFe2GaTe4", "space_group": "I-42m", "property": "electric field gradients and quadrupole couplings", "method": {"name": "r²SCAN+rVV10", "program": "dft", "known_error": "In our tests on 74 crystals, none a known magnet or with a U, 83 quadrupole couplings lay typically 10% from the measured ones, but small ones can be far off, and in four salts with nearly degenerate d orbitals Fe's Mössbauer splittings were mostly 1.6 to 3 times too large."}, "notes": ["The gradients are for atoms at rest. Vzz is the tensor's principal value of largest size. A coupling is the size of eQVzz/h, for the isotope's tabulated quadrupole moment Q (Stone, IAEA, INDC(NDS)-0833, 2021).", "Spin–orbit coupling is left out, which can move the gradients at and beside Te. In our tests it moved some heavy elements' by next to nothing, and Bi's in Bi₂Se₃ by over half.", "The gradients are those of the magnetic state, whose order, uneven filling of the orbitals or slight distortion can give a site a gradient or an asymmetry that the structure's symmetry forbids. Where it makes a site's atoms differ, the largest is given. An NQR line leaves out the hyperfine field of that order, which would split it.", "The remaining notes are on the crystal's structure and ground state.", "r²SCAN's large moments can open a gap in a chalcogenide or pnictide of Fe, Co or Ni that is really a metal, as FeSe is, though a real gap may also be over twice as wide.", "r²SCAN+rVV10 can choose the wrong magnetic order, or give one to a crystal that really has none."], "structure": {"cell": {"a": 6.135, "c": 12.218}, "sites": [["Ag", "2a", 0, 0, 0], ["Fe", "4d", 0, 0.5, 0.25], ["Ga", "2b", 0, 0, 0.5], ["Te", "8i", 0.2411, 0.2411, 0.3698]], "relaxed_in": "r²SCAN+rVV10", "starting_structure": "a calculated one from the Materials Project"}, "values": {"sites": {"Ag": {"Vzz_1e21_V_per_m2": 0.17, "asymmetry": 0.1}, "Fe": {"Vzz_1e21_V_per_m2": 15.4, "asymmetry": 0.0}, "Ga": {"Vzz_1e21_V_per_m2": -1.22, "asymmetry": 0.0, "Vzz_axis": "along c", "isotope": "69Ga", "quadrupole_coupling_size_MHz": 5.06, "highest_NQR_line_MHz": 2.53}, "Te": {"Vzz_1e21_V_per_m2": 20.3, "asymmetry": 0.25}}}, "ground_state": {"method": "r²SCAN+rVV10", "program": "dft", "energy_above_hull_meV_per_atom": 83, "magnetic_order": "antiferromagnetic"}, "notes_on_the_results": {"notes": ["By Löwdin's projections, Ga's p orbital along the axis of Vzz holds 0.65 electrons, and the two across it 0.62 each on average. These counts move charge from anions to cations, so they compare only between sites with like neighbours, and to about 0.03 electron. In our tests an imbalance of under 0.2 electron followed the gradient poorly."]}, "run_times": {"this_property": ["r²SCAN+rVV10 single point with electric field gradients (16 atoms, 90 k-points, spin-polarised): 88 s on 16 vCPUs (AMD EPYC).", "r²SCAN+rVV10 single point (16 atoms, 90 k-points, spin-polarised): 96 s on 16 vCPUs (AMD EPYC).", "Together these used 49 vCPU-minutes."]}}